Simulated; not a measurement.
{"formula": "CuSCN", "space_group": "R3m", "property": "point defect", "of": {"defect": "As on S's site"}, "method": {"name": "r²SCAN supercell at one k-point, searched from several starting structures in PBEsol, corrected for its size, and set against HSE06's band edges", "program": "VASP 6.6.1, with our DFT code for the band edges and the permittivity, and pydefect 0.10.1 for the correction", "known_error": "Twenty-four acceptors' levels were 0.26 eV from measured ones on average, and mostly too deep; formation energies were 0.5 eV off for Schottky and Frenkel pairs, nearly all in halides, and a like calculation of neutral oxygen vacancies was 0.8 eV off."}, "notes": ["Charges from +3 to −1 were calculated, in a supercell of 48 atoms whose images lie 9.6 Å apart. There, at one mean-value k-point, away from Γ, VASP relaxed 14 defect structures with PBEsol, and then, with r²SCAN, the best at each charge that the defect held. A relaxation stops, often at its first step in the second functional, once it is predicted to gain under 4 meV more in the first or 8 meV in the second, and that gain is counted. One that runs out of steps may have up to 50 meV left. The size correction (after Kumagai and Oba) uses a static permittivity of 4.8 to 6.4 by axis.", "The remaining notes are on the crystal's structure and ground state.", "r²SCAN puts Cu's and Ag's filled d levels too high, so such a compound's gap is typically 0.6 to 1.1 eV too narrow, and can close."], "caution": "Some of these results are doubtful; see the notes after them.", "structure": {"cell": {"a": 3.788, "c": 16.377}, "sites": [["Cu", "3a", 0, 0, 0], ["C", "3a", 0, 0, 0.1862], ["N", "3a", 0, 0, 0.115], ["S", "3a", 0, 0, 0.2876]], "relaxed_in": "r²SCAN", "starting_structure": "a calculated one from the Materials Project"}, "values": {"host_band_gap_eV": 3.42, "stable_charges": [0, -1], "transition_levels": [{"charges": "0/-1", "above_valence_band_eV": 1.24, "below_conduction_band_eV": 2.18}], "formation_energy_with_fermi_level_at_valence_band_top_eV": {"0": 1.33, "-1": 2.58}, "formation_energy_with_fermi_level_in_mid_gap_eV": 0.87, "growth_for_these_energies": {"chemical_potentials_from_elements_at_0_K_eV": {"As": -0.39, "S": -0.42}, "in_equilibrium_with": ["the phases into which the crystal would decompose, in its place", "solid CuS from our own calculations", "solid Cu₃S₂ (structure by analogy)", "solid Cu₉As₄S₁₂ (structure by analogy)"]}, "unpaired_electrons": {"0": 1, "-1": 0}, "capture_of_a_carrier": {"charge_before": 0, "captures": "electron", "zero_phonon_line_eV": 2.18, "relaxation_energy_eV": 0.12, "mean_phonon_energy_meV": null, "huang_rhys_factor": null, "classical_barrier_to_nonradiative_capture_eV": null, "emission_peak_if_radiative_eV": 2.06, "emission_width_at_300_K_eV": 0.19}}, "ground_state": {"method": "r²SCAN", "program": "our DFT code", "energy_above_hull_meV_per_atom": 286, "magnetic_order": "none"}, "notes_on_the_results": {"notes": ["Aligned by the mean electrostatic potential, HSE06's valence-band top lies 0.64 eV below r²SCAN's, and its conduction-band bottom 0.37 eV above r²SCAN's, whose gap is 2.41 eV with the supercell's settings. Unless it is said below, a deep level stays put while those edges move, so its depth changes by that edge's shift.", "At a charge of −1, it has 1 C at 1.86 Å and 3 Cu at 2.31 to 2.33 Å, where S had 1 C at 1.66 Å and 3 Cu at 2.31 Å. At a charge of 0, with one unpaired electron and 54% of the atoms' spin on one As and three Cu, it has 1 C at 1.85 Å and 3 Cu at 2.33 Å, where S had 1 C at 1.66 Å and 3 Cu at 2.31 Å.", "By these energies the crystal can't form from N₂ at 1000 K and 1 bar (−1.03 eV for N), so, of the growths that its competing phases allow, the one that needs the least of that gas is taken, whether or not it is the best. These energies put the crystal 282 meV per atom above its competing phases of other formulas, so it is taken as level with them, which narrows the chemical potentials' range or fixes them.", "At a charge of 0 the defect can capture an electron from the conduction-band bottom, which frees 2.18 eV. The atoms then move, by 1.7 amu^½ Å in mass-weighted distance, and give 0.12 eV to phonons, so the emission peaks at 2.06 eV. Of that relaxation, 0.06 eV is the correction for the cell's size, mostly for the ions' polarisation beyond it. The motion and its forces are only those within the cell. They relax too little within the cell for the phonons' energy to be told from noise, but by a classical estimate the band is 0.19 eV wide at half its height at 300 K. As it came, that energy is 69 meV, for a Huang–Rhys factor of 1.8, which is only for information. The two states' parabolas cross 8.7 eV up, which is the classical barrier to capture without light. Any error in HSE06's gap passes into these energies. With so little relaxation the barrier can't be told from noise either. The electron is taken from its band's edge, though by this method it first traps itself in this crystal, by 0.71 eV, which would lower the zero-phonon line by as much. In our tests in GaN, this method's emission peaks were 0.15 to 0.9 eV too low.", "These further numbers aren't settled. At a charge of 0 the search for a trapped hole found one that is bound by 1.13 eV, but only 21% of it lies on its leading atom. The distortion that traps the hole costs 0.13 eV, so that its light would peak at 2.17 eV.", "These numbers aren't settled, and are only for information. With the Fermi level at the valence-band top, the formation energy came out at 2.24 eV at a charge of +1.", "With the Fermi level at the valence-band top, the formation energy is 4.59 eV at a charge of +3 and 3.17 eV at +2. By these runs those charges are never stable, and in a larger cell the defect may not keep them.", "With the Fermi level less than 0.84 eV below the conduction-band bottom its energy is below zero, so it would form until it had pushed the Fermi level back. No growth is in equilibrium with so unstable a crystal. Its own atoms' chemical potentials are on average 0.28 eV higher than those that are used, and one element's may be many times that, which would shift the formation energies, but not the levels.", "Only the nearest neighbours are listed, so longer bonds may be left out. HSE06 often makes so wide a gap too narrow, by a few tenths of an eV or, in the widest, by over 2 eV, so levels may lie further from one edge or both than is given, and one just inside the true gap may be missed. The edges' error also passes into the formation energies of charged states, and of those with a shallow or localised carrier."]}, "run_times": {"this_property": ["Our DFT code, r²SCAN single point (4 atoms, 196 k-points): 5 s on 4 vCPUs (Intel Xeon Platinum 8259CL).", "Our DFT code, HSE06 single point with band energies (4 atoms, 196 k-points, bands at 1 k-point): 9 s on 16 vCPUs (AMD EPYC).", "Our DFT code, r²SCAN single point with band energies (4 atoms, 320 k-points, bands at 4 k-points): 3 s on 4 vCPUs (Intel Xeon 6975P-C).", "Our DFT code, r²SCAN DFPT Γ-point phonons, permittivity and Born charges with their ground state (4 atoms, 196 k-points, further k-points of its own for the field's response): 38 s on 4 vCPUs (Intel Xeon Platinum 8259CL).", "pydefect, finite-size charge corrections, 22 runs: 2 to 5 s each on 4 vCPUs, summing to 59 s.", "Its runs, timed or not, include those on the perfect crystal, and any on an element, but not those behind its hull of competing phases."]}}